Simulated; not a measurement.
{"subject": "Diffusion of one Zr adatom on Si(111), with one F on each top Si atom", "series": ["Adatoms on Si(111), with one F on each top Si atom, in which the adatom changes"], "substrate": "The cell has F₉H₉Si₅₄ and one adatom, in 11.53 × 11.53 Å at 120°, and is 25.6 Å high. The slab was cut from the bulk crystal, with 3 bilayers and an H-capped back. The lowest bilayer and its H are held. Its lattice constants are r²SCAN+rVV10's. The full, ordered layer is an idealised ending. The clean slab was relaxed in each semilocal method, also from one random shake, which found nothing lower by over 0.02 eV.", "method": {"r²SCAN+rVV10": "Plane-wave PAW in the DFT code, with a cutoff of 570 eV (the middle of a smooth one), 2 × 2 k-points centred on Γ, Gaussian smearing of 0.01 eV extrapolated to zero, and a dipole correction. Spin is collinear, with a free moment. Each site and saddle is converged to 0.03 eV/Å on DFT's own forces, and each saddle's DFT curvature along its path is negative or nearly zero, unless a doubt says otherwise. Forces had an SCF tolerance of 1e-6 eV an atom, which is looser than the default. Each energy had the default, and the program's search for lower electronic states.", "rev-vdW-DF2": "Converged in the same way in the same cell, with a cutoff of 510 eV. Its points began at r²SCAN+rVV10's, and it had no search of its own for other sites or paths.", "PBEsol": "Converged in the same way in the same cell, with a cutoff of 510 eV. Its points began at r²SCAN+rVV10's, and it had no search of its own for other sites or paths.", "HSE06+D3(BJ)": "Single points on r²SCAN+rVV10's structures, at 510 eV, with the search for lower electronic states. D3 has its published weights, under which its coefficients can jump along a path, so the barriers are HSE06's without it. Only each route's highest saddle was repeated.", "search": "The learned potential PET-MAD-S v1.6.0, corrected to this case's 8 r²SCAN+rVV10 points, proposed the structures. From 8 unlike places it found 1 site and traced 1 path between sites. Exchange with the surface's atoms isn't covered. Every energy here is DFT's, but which sites a saddle joins, and the stability of each point in other directions, rest on that corrected potential. Two uncorrected potentials also relaxed starts on and between the surface's caps. DFT tried 1 proposal of theirs, which gave no site under the lowest until then. One more round let routes stop at minima beneath the surface that lie above the lowest site, and gave no clearly lower route on the corrected potential.", "left_out": "The energies have no zero-point or thermal part, and no spin–orbit coupling. The cell is neutral, and the surface has no defects but those named."}, "known_errors": ["Against 87 measured barriers on flat faces, mostly of metals, r²SCAN+rVV10's median error is 26% (0.08 eV), more often too high than too low, which misses our mark of 20%. Between cases that share an adatom or a substrate and differ by over 0.1 eV, it has the right order in 169 of 186 pairs, with a mean error of 47% of the mean difference. The measurements have errors too, and those of different laboratories sometimes differ severalfold. Only 9 of them aren't on metals (Ge(001), Si(001), TiO2(110), graphene), and there the median error is 31% (0.09 eV), or 26% in PBEsol.", "Against 26 measured adsorption energies of metal atoms, nearly all on metals, r²SCAN+rVV10's median error is 26% (0.53 eV; always guessing the measured median gives 15%), and it binds too strongly in 21. That misses our mark of 10%.", "A harder search from other starts, begun on another potential, was made for 19 random cases of this sort (4 slower ones, on the less symmetric faces above all, had not ended, and may do worse). It changed 1 of 18 barriers by over 0.03 eV (+0.12 eV), and 3 more had a value in only one of the searches. Rearranged structures are only met by chance, and it met one over 0.1 eV below the usual search's lowest in 4 of those cases. In one its lowest site was 0.1 eV (3%) lower.", "Thicker or wider slabs of this sort weren't tried with an adatom."], "meanings": "An adsorption energy is from the clean slab and the free atom, and is negative where the atom binds. A barrier for hopping is the highest saddle on the lowest route that was found from the adatom's lowest site to a copy of it, less that site's energy. A structure counts as rearranged, and not as a site, if an atom of the slab has left its place, or if the adatom lies over 2 Å below where it would touch the slab from above (by covalent radii). The capping F isn't counted in that height, so a site may lie between the caps or under them. At a site no such F has come off the slab.", "doubts": ["Some of these results are doubtful; see the notes after them."], "energies_eV": {"adsorption energy": {"r²SCAN+rVV10": -2.967, "rev-vdW-DF2": -3.182, "PBEsol": -4.024, "HSE06+D3(BJ)": -3.101}, "adsorption energy in the rearranged structure": {"r²SCAN+rVV10": -6.632}}, "not_found": ["r²SCAN+rVV10 has no barrier for hopping in the easiest direction, as the paths that were tried lead down into a rearranged structure."], "agreement_between_methods": ["The adsorption energy spans 1.057 eV among these 4 methods, or 32% of their mean size.", "They agree on the sign of each energy that more than one of them gives."], "sites_and_saddles_in_r²SCAN+rVV10": {"lowest site": {"nearest_neighbours_A": "3 F at 2.48, 3 Si at 2.56, 3 Si at 2.82", "height_over_the_clean_slab's_outermost_atom_A": -0.65, "most_displaced_atom_of_the_slab": "F, by 0.18 Å", "adatom's_Hirshfeld_moment_muB": 1.38, "cell's_moment_muB": 2.01, "atoms_around_the_adatom_A": "Zr 0.00 0.00 0.00; F 2.07 1.20 0.65; F 0.00 -2.39 0.65; F -2.07 1.20 0.65; Si 2.03 1.17 -1.03; Si -2.03 1.17 -1.03; Si 0.00 -2.35 -1.03; Si 1.95 -1.13 -1.70; Si -1.95 -1.13 -1.70; Si 0.00 2.26 -1.70"}, "rearranged structure": {"energy_over_the_lowest_site_eV": -3.665, "nearest_neighbours_A": "1 F at 1.87, 1 F at 1.88", "height_over_the_clean_slab's_outermost_atom_A": 0.51, "most_displaced_atom_of_the_slab": "F, by 3.24 Å, with its neighbours 1 Zr at 1.88 Å", "adatom's_Hirshfeld_moment_muB": 0.0, "highest_filled_and_lowest_empty_level_at_the_sampled_k_points_from_the_vacuum_eV": {"r²SCAN+rVV10": [-6.29, -5.12]}, "atoms_around_the_adatom_A": "Zr 0.00 0.00 0.00; F 1.51 0.88 0.65; F -0.84 -0.49 1.62; F -2.00 -1.16 -0.64; Si 1.36 -1.41 -1.95; Si -0.55 1.88 -1.95; Si -0.42 -0.24 -3.04; Si -2.34 -1.35 -2.28; F 3.56 2.05 -0.51"}}, "clean_surface": {"band_edges_on_a_Γ_centred_3x3_mesh_from_the_vacuum_eV": {"r²SCAN+rVV10": [-6.69, -5.53], "HSE06+D3(BJ)": [-7.07, -5.48]}, "the_same_at_the_k_points_of_the_adatom's_runs,_which_can_miss_the_edges": {"r²SCAN+rVV10": [-6.69, -5.53], "HSE06+D3(BJ)": [-7.07, -5.47]}}, "free_atom": {"moment_muB": {"r²SCAN+rVV10": 4.0, "rev-vdW-DF2": 2.0, "PBEsol": 4.0, "HSE06+D3(BJ)": 4.0}, "note": "Each is that method's lowest state, while the real atom has 2 unpaired electrons (by ASE's table)."}, "notes_on_the_results": {"doubts": ["The search met a structure in which the atom has gone beneath the surface, or displaced or reacted with its atoms, and which is 3.67 eV lower in r²SCAN+rVV10. So any barriers are those of a metastable adatom, and the barrier to that structure, which wasn't calculated, may be lower.", "In r²SCAN+rVV10 the lowest site has partly filled or nearly touching levels, so the energy and moment there may depend on the cell and the k-mesh, and no polaron was sought.", "For the lowest site, the program warned in HSE06+D3(BJ) that the gap may close between the k-points."]}, "run_times": ["r²SCAN+rVV10 relaxation of a clean slab (72 atoms): 74 s on 16 vCPUs (AMD EPYC).", "search for sites and paths on the learned potential PET-MAD-S v1.6.0 (73 atoms): 315 s on 8 vCPUs (AMD EPYC).", "r²SCAN+rVV10 single points that steer the search in the DFT code, 2 runs (73 atoms): 12 to 17 s each on one H100.", "search for sites and paths on the learned potential PET-MAD-S v1.6.0, corrected to the DFT points so far, 3 runs (73 atoms): 90 to 453 s each on 8 vCPUs (AMD EPYC, Intel Xeon).", "r²SCAN+rVV10 points that settle a minimum, and its search for lower states, in the DFT code, 2 runs (73 atoms): 34 to 40 s each on one H100.", "search for sites between the caps, on the learned potential PET-MAD-S v1.6.0 (73 atoms): 115 s on 16 vCPUs (AMD EPYC).", "search for sites between the caps, on the learned potential PET-OMat-S v1.0.0 (73 atoms): 81 s on 16 vCPUs (AMD EPYC).", "r²SCAN+rVV10 single point of a clean slab, with the search for lower states, in the DFT code (72 atoms): 52 s on 16 vCPUs (AMD EPYC).", "r²SCAN+rVV10 states of a free atom in the DFT code (1 atoms): 752 s on 8 vCPUs (AMD EPYC).", "r²SCAN+rVV10 single point of a clean slab, for its band edges, in the DFT code (72 atoms): 9 s on one H200.", "rev-vdW-DF2 relaxation of a clean slab, 2 runs (72 atoms): 16 to 64 s each on 16 vCPUs (AMD EPYC).", "rev-vdW-DF2 single point of a clean slab, with the search for lower states, in the DFT code (72 atoms): 41 s on 16 vCPUs (AMD EPYC).", "rev-vdW-DF2 states of a free atom in the DFT code (1 atoms): 83 s on 8 vCPUs (AMD EPYC).", "rev-vdW-DF2 points that settle a minimum, and its search for lower states, in the DFT code (73 atoms): 35 s on one H100.", "PBEsol relaxation of a clean slab, 2 runs (72 atoms): 12 to 57 s each on 16 vCPUs (AMD EPYC).", "PBEsol single point of a clean slab, with the search for lower states, in the DFT code (72 atoms): 44 s on 16 vCPUs (AMD EPYC).", "PBEsol states of a free atom in the DFT code (1 atoms): 55 s on 8 vCPUs (AMD EPYC).", "PBEsol points that settle a minimum, and its search for lower states, in the DFT code (73 atoms): 31 s on one H100.", "HSE06+D3(BJ) single point of a clean slab, with the search for lower states, in the DFT code (72 atoms): 25 s on one H200.", "HSE06+D3(BJ) states of a free atom in the DFT code (1 atoms): 553 s on 8 vCPUs (Intel Xeon).", "HSE06+D3(BJ) single point of a clean slab, for its band edges, in the DFT code (72 atoms): 13 s on one H200.", "HSE06+D3(BJ) single points, with the search for lower states, in the DFT code (73 atoms): 45 s on one H100."]}